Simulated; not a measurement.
{"formula": "Ag3(CO3)2", "space_group": "P-1", "property": "refractive index and optical absorption", "method": {"name": "r²SCAN+rVV10 by independent particles, moved to HSE06's gap, without excitons, local fields, phonons or spin–orbit coupling", "program": "dft", "known_error": "We have no test on magnets, and in our tests on 54 other crystals with direct gaps over 1.2 eV, it missed the refractive index measured below the gap by 3% on average."}, "notes": ["The onsets share the error of HSE06's gap. We have no test on such magnets, and in our tests on 44 magnetic insulators of 3d metals HSE06 missed the measured gap by 0.7 eV on average.", "The remaining notes are on the crystal's structure and ground state.", "A non-collinear magnetic order, of which none was calculated, may be lower.", "r²SCAN+rVV10 can choose the wrong magnetic order, or give one to a crystal that really has none."], "caution": "Some of these results are doubtful; see the notes after them.", "structure": {"cell": {"a": 3.222, "b": 4.6, "c": 9.381, "alpha": 92.88, "beta": 92.86, "gamma": 91.67}, "sites": [["Ag", "1a", 0, 0, 0], ["Ag", "2i", 0.2352, 0.2026, 0.5803], ["C", "2i", 0.2054, 0.2626, 0.2467], ["O", "2i", 0.0089, 0.0098, 0.2387], ["O", "2i", 0.2937, 0.3707, 0.1301], ["O", "2i", 0.3047, 0.3916, 0.3686]], "relaxed_in": "r²SCAN+rVV10", "starting_structure": "a calculated one from the Alexandria database"}, "values": {"refractive_index_at_long_wavelengths": 2.77, "electronic_permittivity": 8.76, "refractive_index_at_589_nm": 1.58, "refractive_index_at_589_nm_by_polarisation": {"nearly perpendicular to the ab plane": 0.68, "at 31° from a": 1.84, "at 34° from b": 2.25}, "birefringence_at_long_wavelengths": 2.406, "birefringence_at_589_nm": 1.569, "abbe_number": null, "onset_of_direct_absorption_at_1_per_μm_eV": 1.12, "onset_above_band_gap_eV": 0.09, "onset_of_direct_absorption_at_10_per_μm_eV": 1.12, "direct_absorption_at_589_nm_per_μm": 26, "efficiency_of_an_ideal_solar_cell_0.5_μm_thick_by_direct_absorption_percent": 29.6}, "ground_state": {"method": "r²SCAN+rVV10", "program": "dft", "energy_above_hull_meV_per_atom": 24, "magnetic_order": "antiferromagnetic"}, "notes_on_the_results": {"notes": ["Every transition is moved up by 0.69 eV, which makes the least direct gap 1.12 eV, as in HSE06. The band gap in HSE06 is 1.03 eV, and without phonons nothing is absorbed between the two.", "The transition across r²SCAN+rVV10's least direct gap is weak: its Kane energy 2|p|²/m is 0.40 eV, as a mean over polarisations. No transition at that point up to 3.0 eV higher has a mean Kane energy of 1 eV. But absorption is strong just above that gap, so the transition across the least direct gap doesn't describe the edge.", "Some polarisation reaches 1 per μm at 1.12 eV, and at 1.28 eV all of them do, a spread of 0.16 eV. The first polarisation lies at 22° from c and the last at 30° from a, 89° apart.", "Up to 8 eV, the mean ε₂, smoothed by 0.1 eV, has peaks of 23 at 1.2 eV, 5.0 at 1.9 eV and 1.7 at 3.7 eV.", "Light of 589 nm lies above the direct gap, so the index there is the real part of a complex one, which we haven't tested and which can change fast with the wavelength. The mean index doesn't rise from 656 nm to 486, where it is 2.11 and 1.46, so it has no Abbe number.", "The mean indices, the absorption, its onsets and the efficiency are from n and k averaged over the three principal polarisations, whose permittivities are the eigenvalues of the complex tensor. The electronic permittivity is the mean of those eigenvalues in the static limit, and so needn't be the mean index squared. At 589 nm the three polarisations have indices of 0.70, 1.84 and 2.20, and coefficients 4πk/λ of 65, 0.48 and 11 per μm. The principal polarisations aren't all linear here, so their indices differ from those of linear ones, which give the birefringence. The onsets that are given for single polarisations are for linear ones, which needn't be these. Where the polarisations differ much, a real film or powder can be far from their mean, depending on its grains' size and orientation. For the first polarisation, ε₁ is negative, and a flat face would reflect 77% of the light, so the coefficient says how fast light dies away inside the crystal, and not how much of a beam is absorbed. Strong transitions at lower photon energies push at least one polarisation's ε₁ near or below zero there. Local fields and those transitions' lifetimes would move and weaken that resonance, so the values at this wavelength are only rough.", "Sunlight (AM1.5G) offers 46.7 mA/cm² above the band gap of 1.03 eV, of which a film 500 nm thick on a mirror, with no reflection at its front, absorbs 43.7 by direct transitions. With only the radiative loss of a perfect absorber with that gap, a film's efficiency would be 29.6%. That is as uncertain as the absorption near the edge.", "The shift exceeds the gap that it corrects, so the strength of the absorption near the edge is uncertain. Where that absorption is strong, the index is uncertain too, even at long wavelengths. In a magnet one shift for all transitions is crude, and those within an ion's own shell, which colour many such crystals, are missing. Local fields, which are strong in a molecule or a molecular ion, would lower the index most along its bonds, and can halve the birefringence, though they hardly changed a carbonate's.", "The remaining notes are on the crystal's structure and ground state.", "The crystal's relaxation began in space group C2/m with 11 atoms in the primitive cell, and didn't keep that symmetry.", "In r²SCAN+rVV10, a gap as narrow as this crystal's is often half the real one, or less."]}, "run_times": {"this_property": ["HSE06 single point with band energies (22 atoms, 30 k-points, bands at 11 k-points, spin-polarised): 2.2 min on 16 vCPUs (Intel Xeon).", "PBEsol+U single point (22 atoms, 18 k-points, spin-polarised): 16 s on 4 vCPUs (Intel Xeon).", "PBEsol+U single point (22 atoms, 18 k-points, spin-polarised): 4 s on 16 vCPUs (Intel Xeon).", "PBEsol+U search for the lowest filling of the orbitals (22 atoms, 18 k-points, spin-polarised, light settings): 17 s on 4 vCPUs (Intel Xeon).", "HSE06 single point with band energies (22 atoms, 30 k-points, bands at 11 k-points, spin-polarised): 15 min on 16 vCPUs (Intel Xeon).", "r²SCAN+rVV10 single point with independent-particle optics, 2 runs (22 atoms, 144 k-points, spin-polarised): 5.5 min (1 k-point for the optics, 26 empty bands) and 2.2 h (62 empty bands, k·p interpolation between the k-points) on 4 vCPUs (Intel Xeon).", "Together these used 14 vCPU-hours."]}}